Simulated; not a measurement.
{"material": "amorphous SiO₂/largely crystalline HfO₂ with an oxide layer of 75% Ac and 25% Y", "family": "dipole layers between amorphous silica and largely crystalline hafnia", "design": {"dopant": "Y", "codopant": "Ac", "share": 75}, "added_cations_1e14_per_cm2": {"Ac": 5.44, "Y": 1.81}, "method": "Learned potentials made this structure. NEP89 quenched the two films, and PET-MAD relaxed them, and then, with every mass set to 25 u, melted the middle of the stack at 5000 K, held it at 3200 K for 4.5 ps, cooled it to 1400 K in 9 ps and then to 100 K, and relaxed it. r²SCAN at 500 eV (PAW, Γ point, dipole correction) then relaxed it for up to 12 steps, towards 0.12 eV/Å. Atoms tagged 0 stayed where the potentials put them, and those tagged 2 moved as one body. The undoped stacks' and crystalline oxides' values were calculated beforehand in the DFT code, with the same PAW files. A threshold shift is the vacuum step of a blank, which is the same stack with a layer of HfO₂, less this stack's.", "check_against_measurements": "This method missed its check: for six elements, differences between mean shifts were 0.32 V off, where 0.25 was allowed and predicting no change gives 0.44. That supports a large change's direction, and not its size. The other quantities are unchecked. No measured shift was compared for Ac. Measured with Y alone, in other stacks: −0.14 V for 0.1 nm of its oxide, and −0.22 V for 0.7 nm (Zheng et al., IEEE Transactions on Electron Devices, 2022).", "limits": "There is no silicon channel, gate metal or fixed charge, and the layer was put at the interface by hand. The potentials have no explicit long-range electrostatics. PET-MAD's energies favour large dipoles more than r²SCAN's do, so it probably exaggerates differences between layers. The slab's free faces can set its gap. The melt's height is fixed by an assumed volume for each oxide, which the added thickness mostly repeats.", "note": "This is one small glass. Its step scatters from glass to glass by 0.6 to 1.2 V, depending on the layer, so only the mean of many is a prediction. A state's shares are as the DFT code divides it among the atoms, and another division would give other shares.", "zero_of_the_shifts": "The blank only adds HfO₂ to HfO₂, which should shift nothing, yet its vacuum step lies 0.26 ± 0.05 V from that of the stack with no layer, for an unknown cause. So the zero of these shifts is unsure by about that much, and those from the blank were mostly more negative than the measured ones.", "threshold_shift_of_all_cells_V": {"mean": -0.555, "standard_error": 0.07, "cells": 128, "mean_from_the_stack_with_no_layer": -0.291}, "r2SCAN": {"vacuum_step_hafnia_less_silica_eV": -0.695, "slab_gap_eV": 4.172, "highest_filled_state_shares": {"O": 0.95, "Si": 0.0, "Hf": 0.04, "Ac": 0.01, "Y": 0.01}, "lowest_empty_state_shares": {"O": 0.52, "Si": 0.03, "Hf": 0.38, "Ac": 0.06, "Y": 0.02}, "threshold_shift_V": -1.082, "largest_force_left_eV_per_angstrom": 0.116, "dopants": {"Ac": {"effective_coordination_number": 6.2, "oxygen_bond_angstrom": 2.569, "share_of_its_oxygens_on_Si": 0.56, "share_of_its_oxygens_on_Hf": 0.5}, "Y": {"effective_coordination_number": 4.33, "oxygen_bond_angstrom": 2.195, "share_of_its_oxygens_on_Si": 0.67, "share_of_its_oxygens_on_Hf": 0.56}}, "Si_O_Si_bridges": 38, "oxygens_on_one_Si": 20, "O_O_bonds": 0}, "structure_from_the_learned_potentials": {"cell_angstrom": [10.5, 10.5, 30.0], "elements": "O O Si O Si Si Si O O O O Si O O O O O O O Si O Si O Si O Si Si O O Si O Si O O O O O Si O O Si O Si Si O O Si O O O O Si Si O O O Si O Si O O O O O O O O Si O Si Si O O O O O Hf O O Hf Hf Hf O O Hf O O O O O Hf O O Hf Hf Hf Hf O O O O O Hf O Hf O O O Hf O O O O O O O Hf Hf Hf Hf Hf O Hf Hf O O O O O O Hf O O Hf O O O Hf O O Hf O O O Ac Y O Ac O O O O O O O O Ac Ac O Y Ac O Ac O", "tags": "10101110010010010110101010010010010000111011101000000100111001110110001011212111111121122221121212111121122121122222111111212111111121111221111111111111111111111111", "positions_angstrom": [[3.31, 1.184, 9.848], [4.858, 1.587, 7.57], [5.045, 6.877, 9.48], [4.294, 5.002, 6.648], [6.311, 4.684, 16.029], [3.518, 0.894, 11.399], [0.516, 6.893, 15.774], [9.667, 4.363, 6.053], [8.791, 8.791, 8.196], [6.181, 9.013, 12.806], [9.619, 6.216, 7.716], [8.195, 3.984, 6.673], [4.15, 6.198, 10.588], [8.882, 0.385, 5.101], [7.023, 5.058, 6.317], [0.525, 5.596, 11.816], [2.601, 3.229, 5.837], [3.28, 9.931, 14.161], [10.044, 3.002, 10.595], [2.325, 1.642, 5.938], [0.395, 5.985, 14.384], [7.65, 1.052, 5.947], [8.129, 4.042, 18.29], [9.894, 7.629, 8.452], [2.078, 0.757, 12.204], [5.708, 5.776, 6.905], [1.197, 8.036, 6.177], [8.856, 7.113, 12.252], [0.794, 8.129, 7.774], [0.125, 5.529, 6.622], [5.831, 8.137, 10.192], [8.999, 10.402, 8.202], [2.305, 1.253, 7.541], [7.78, 5.177, 15.586], [0.942, 1.291, 5.195], [7.701, 0.554, 7.499], [5.988, 5.991, 8.493], [3.509, 1.893, 8.447], [7.564, 9.687, 15.328], [6.629, 0.071, 10.695], [1.444, 5.574, 13.22], [0.524, 9.231, 5.324], [5.757, 9.347, 11.281], [1.826, 10.139, 13.452], [4.152, 9.833, 11.367], [8.339, 3.732, 8.27], [2.096, 3.552, 15.208], [3.242, 3.494, 8.457], [4.696, 9.592, 7.013], [5.389, 7.23, 6.243], [7.774, 2.646, 5.894], [4.857, 0.524, 6.312], [4.173, 8.086, 6.921], [8.629, 5.126, 10.494], [3.883, 7.493, 8.415], [3.593, 0.827, 5.328], [8.727, 3.583, 9.886], [2.035, 7.417, 16.002], [9.589, 6.22, 11.188], [1.544, 5.079, 7.282], [6.196, 0.616, 5.414], [0.612, 0.288, 14.321], [1.944, 4.013, 13.56], [10.227, 7.275, 10.023], [0.556, 6.672, 5.556], [9.064, 0.4, 9.72], [2.686, 6.512, 12.997], [10.387, 0.167, 5.681], [2.803, 8.039, 6.06], [2.924, 4.26, 7.052], [7.963, 0.989, 10.785], [10.269, 0.291, 7.292], [4.964, 2.76, 21.588], [8.372, 0.946, 22.024], [6.003, 4.558, 23.075], [7.213, 6.6, 20.394], [1.729, 6.305, 24.052], [4.965, 6.28, 21.573], [10.219, 0.551, 19.772], [5.251, 6.448, 19.387], [7.298, 1.166, 15.831], [3.682, 1.339, 17.162], [5.304, 0.416, 16.243], [8.337, 8.062, 22.161], [9.414, 1.056, 23.83], [7.623, 2.688, 20.368], [1.442, 9.104, 18.732], [6.002, 1.058, 23.082], [8.2, 2.806, 24.176], [3.058, 8.056, 24.013], [6.891, 6.31, 22.457], [3.215, 2.344, 15.255], [6.162, 1.147, 14.065], [1.729, 9.802, 24.055], [4.008, 8.023, 22.238], [6.892, 2.807, 22.457], [2.232, 2.784, 19.629], [8.198, 6.3, 24.172], [6.156, 1.005, 19.088], [10.374, 5.943, 16.917], [0.202, 8.271, 20.858], [9.717, 6.156, 19.638], [9.416, 4.556, 23.817], [8.447, 1.128, 17.633], [6.221, 3.071, 18.74], [3.054, 1.054, 24.003], [10.477, 2.798, 23.113], [3.621, 6.459, 18.09], [6.892, 9.808, 22.46], [8.428, 4.569, 22.006], [2.548, 6.41, 22.171], [8.197, 9.802, 24.183], [10.476, 6.304, 23.116], [10.476, 9.802, 23.125], [6.001, 8.058, 23.084], [0.689, 4.551, 24.89], [3.909, 4.523, 22.109], [3.926, 1.126, 22.194], [5.253, 9.679, 14.581], [9.074, 4.344, 20.026], [3.826, 6.432, 16.159], [5.665, 4.548, 19.784], [9.414, 8.056, 23.825], [8.832, 7.909, 20.15], [3.056, 4.558, 24.002], [6.298, 3.074, 16.519], [3.934, 8.034, 20.131], [2.497, 9.673, 22.173], [6.051, 8.132, 18.476], [7.349, 9.607, 20.419], [5.164, 9.664, 19.378], [4.966, 9.907, 21.492], [0.688, 1.056, 24.899], [8.22, 0.796, 19.734], [3.758, 10.183, 18.178], [4.135, 2.735, 18.449], [1.79, 1.71, 17.842], [1.728, 2.803, 24.05], [0.687, 8.05, 24.897], [8.955, 8.807, 18.361], [1.214, 9.945, 20.454], [2.717, 1.009, 20.45], [0.62, 3.038, 15.498], [2.521, 2.832, 22.185], [7.646, 7.606, 16.707], [9.386, 3.964, 16.462], [2.959, 4.564, 20.234], [10.292, 2.369, 12.981], [0.333, 3.542, 19.688], [10.011, 8.184, 15.583], [4.36, 2.048, 12.047], [5.143, 7.916, 15.522], [8.707, 0.753, 12.209], [1.147, 8.878, 12.692], [8.642, 2.306, 14.937], [2.626, 4.797, 16.03], [9.099, 9.107, 13.374], [0.159, 10.325, 17.174], [5.159, 4.86, 14.904], [4.916, 2.813, 13.877], [2.364, 7.628, 10.967], [7.559, 2.538, 10.467], [1.637, 6.63, 19.502], [5.836, 5.662, 17.246]]}, "structure_after_r2SCAN": {"cell_angstrom": [10.5, 10.5, 30.0], "elements": "O O Si O Si Si Si O O O O Si O O O O O O O Si O Si O Si O Si Si O O Si O Si O O O O O Si O O Si O Si Si O O Si O O O O Si Si O O O Si O Si O O O O O O O O Si O Si Si O O O O O Hf O O Hf Hf Hf O O Hf O O O O O Hf O O Hf Hf Hf Hf O O O O O Hf O Hf O O O Hf O O O O O O O Hf Hf Hf Hf Hf O Hf Hf O O O O O O Hf O O Hf O O O Hf O O Hf O O O Ac Y O Ac O O O O O O O O Ac Ac O Y Ac O Ac O", "tags": "10101110010010010110101010010010010000111011101000000100111001110110001011212111111121122221121212111121122121122222111111212111111121111221111111111111111111111111", "positions_angstrom": [[3.27, 1.135, 9.802], [4.858, 1.587, 7.57], [5.044, 6.873, 9.492], [4.294, 5.002, 6.648], [6.191, 4.813, 15.952], [3.462, 0.931, 11.372], [0.422, 6.966, 15.721], [9.667, 4.363, 6.053], [8.791, 8.791, 8.196], [6.18, 9.123, 12.757], [9.619, 6.216, 7.716], [8.195, 3.984, 6.673], [4.158, 6.175, 10.586], [8.882, 0.385, 5.101], [7.023, 5.058, 6.317], [0.469, 5.642, 11.796], [2.601, 3.229, 5.837], [3.199, 10.016, 14.116], [10.056, 3.024, 10.529], [2.325, 1.642, 5.938], [0.27, 6.016, 14.357], [7.65, 1.052, 5.947], [7.927, 4.095, 18.191], [9.894, 7.629, 8.452], [2.021, 0.797, 12.156], [5.708, 5.776, 6.905], [1.197, 8.036, 6.177], [8.749, 7.106, 12.213], [0.794, 8.129, 7.774], [0.125, 5.529, 6.622], [5.797, 8.168, 10.178], [8.999, 10.402, 8.202], [2.305, 1.253, 7.541], [7.682, 5.32, 15.588], [0.942, 1.291, 5.195], [7.701, 0.554, 7.499], [5.988, 5.991, 8.493], [3.509, 1.893, 8.447], [7.449, 9.867, 15.231], [6.576, 0.124, 10.596], [1.356, 5.625, 13.213], [0.524, 9.231, 5.324], [5.726, 9.408, 11.237], [1.747, 10.185, 13.398], [4.123, 9.881, 11.367], [8.339, 3.732, 8.27], [2.003, 3.617, 15.13], [3.242, 3.494, 8.457], [4.696, 9.592, 7.013], [5.389, 7.23, 6.243], [7.774, 2.646, 5.894], [4.857, 0.524, 6.312], [4.173, 8.086, 6.921], [8.604, 5.144, 10.454], [3.883, 7.493, 8.415], [3.593, 0.827, 5.328], [8.725, 3.6, 9.873], [1.93, 7.543, 15.824], [9.535, 6.245, 11.17], [1.544, 5.079, 7.282], [6.196, 0.616, 5.414], [0.532, 0.33, 14.275], [1.844, 4.054, 13.485], [10.204, 7.296, 10.016], [0.556, 6.672, 5.556], [9.047, 0.416, 9.709], [2.62, 6.543, 13.033], [10.387, 0.167, 5.681], [2.803, 8.039, 6.06], [2.924, 4.26, 7.052], [7.925, 1.017, 10.756], [10.269, 0.291, 7.292], [4.659, 2.804, 21.465], [8.061, 0.979, 21.926], [5.687, 4.601, 22.961], [6.882, 6.692, 20.326], [1.412, 6.347, 23.938], [4.651, 6.317, 21.469], [9.979, 0.657, 19.715], [4.958, 6.49, 19.275], [7.145, 1.345, 15.73], [3.513, 1.385, 17.02], [5.198, 0.516, 16.174], [8.036, 8.109, 22.058], [9.097, 1.098, 23.715], [7.389, 2.708, 20.26], [1.157, 9.163, 18.603], [5.685, 1.1, 22.968], [7.883, 2.848, 24.062], [2.742, 8.099, 23.899], [6.575, 6.353, 22.342], [3.123, 2.418, 15.136], [5.992, 1.349, 13.989], [1.412, 9.844, 23.941], [3.687, 8.054, 22.12], [6.576, 2.849, 22.343], [2.04, 2.831, 19.457], [7.881, 6.342, 24.058], [5.886, 1.031, 19.002], [10.446, 6.004, 16.943], [-0.091, 8.317, 20.733], [9.344, 6.199, 19.533], [9.099, 4.599, 23.703], [8.205, 1.28, 17.565], [6.016, 3.109, 18.64], [2.738, 1.096, 23.889], [10.16, 2.84, 22.999], [3.397, 6.534, 17.931], [6.575, 9.85, 22.346], [8.129, 4.611, 21.888], [2.243, 6.423, 22.079], [7.881, 9.844, 24.068], [10.16, 6.346, 23.002], [10.159, 9.844, 23.011], [5.685, 8.1, 22.97], [0.372, 4.594, 24.775], [3.594, 4.578, 21.995], [3.62, 1.17, 22.085], [5.175, 9.822, 14.498], [8.851, 4.346, 19.918], [3.706, 6.553, 16.008], [5.465, 4.596, 19.653], [9.097, 8.099, 23.711], [8.53, 7.962, 20.068], [2.74, 4.6, 23.887], [6.113, 3.21, 16.428], [3.627, 8.077, 20.023], [2.181, 9.728, 22.068], [5.763, 8.191, 18.397], [7.036, 9.64, 20.345], [4.856, 9.706, 19.274], [4.648, 9.948, 21.4], [0.372, 1.099, 24.784], [7.957, 0.782, 19.61], [3.513, 10.216, 18.005], [3.935, 2.779, 18.321], [1.614, 1.79, 17.69], [1.411, 2.845, 23.936], [0.371, 8.093, 24.783], [8.634, 9.0, 18.344], [0.936, 9.983, 20.327], [2.465, 1.054, 20.309], [0.524, 3.134, 15.45], [2.207, 2.874, 22.072], [7.389, 7.76, 16.618], [9.296, 4.084, 16.436], [2.744, 4.622, 20.086], [10.227, 2.436, 12.97], [0.146, 3.678, 19.463], [9.853, 8.208, 15.575], [4.272, 2.155, 11.919], [5.058, 8.053, 15.411], [8.624, 0.786, 12.19], [1.092, 8.918, 12.633], [8.525, 2.498, 14.909], [2.575, 4.878, 15.89], [9.016, 9.12, 13.334], [-0.086, 10.445, 17.049], [5.1, 5.018, 14.77], [4.781, 3.025, 13.723], [2.331, 7.627, 10.957], [7.545, 2.572, 10.444], [1.312, 6.626, 19.256], [5.649, 5.789, 17.14]]}, "run_times": ["melt and quench of 2 cells with the learned potential PET-MAD, 64 runs (164 atoms): 2,298 to 8,428 s each on 4 vCPUs (AMD EPYC, Intel Xeon).", "r²SCAN relaxation, 128 runs (164 atoms): 363 to 3,059 s each on 16 vCPUs (AMD EPYC, Intel Xeon).", "HSE06 single point, 4 runs (164 atoms): 1,008 to 1,417 s each on 16 vCPUs (AMD EPYC, Intel Xeon)."]}